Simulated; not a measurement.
{"material": "amorphous Al₀.₆Ta₀.₄O₁.₉ on Si", "family": "amorphous insulators on silicon, germanium and other cubic channels", "design": {"channel": "Si", "host": "Al", "guest": "Ta", "share": 0.4, "nitrogen": 0}, "what": "one cell of amorphous Al₀.₆Ta₀.₄O₁.₉", "formula": "Al23Ta15O72", "method": "Quenched from the melt with the learned potential PET-MAD, which also gave the vibrations, and relaxed with its cell in r²SCAN (our DFT code). The gap with vibrations is from one snapshot, so its difference from the gap at rest is noisy. A gap is at Γ. It passes over one filled level for every 20 anions, and up to as many empty ones that are spread over fewer than ten atoms. The optical permittivity is from r²SCAN in VASP.", "check_against_measurements": {"summary": "This method failed its check, against internal photoemission from one group on 12 channels and photoemission from seven groups on silicon. Between channels, a change in the insulator's conduction edge over the channel's valence edge was 0.68 eV off (root mean square), where 0.5 was allowed and predicting no change gives 0.70. A change of insulator was 0.69 eV off for electrons, against 0.64, and 0.87 for holes, against 0.92. Without silica, both were about twice as far off as predicting no change. Against internal photoemission, the conduction edges of insulators other than silica lay 0.5 eV too low on silicon, on average, and 0.5 eV too high on germanium. Barriers for holes were 0.7 eV too high on average, and Al₂O₃'s and HfO₂'s on silicon 0.9 to 2.3 eV too high. Nine of the alloy channels weren't compared, SiGe among them. The channel's gap, which the barrier for electrons subtracts, is unchecked, as are the density, the permittivity and the bonds.", "properties": {}}, "caveats": ["By our own rule, a cell is partly crystallised if its cations' strongest Bragg peak is over half a perfect crystal's. Glassy ones have 0.15 to 0.4 of it, and some lie between.", "The hybrid's gaps of these glasses can miss those of real films by about 2 eV either way. Silica's is 9.9 eV against a measured 8.9 (Afanas'ev and Stesmans, 2000)."], "quench_ps": 13.8, "partly_crystallised": false, "density_g_cm3": 5.045, "optical_permittivity_zz": 3.116, "gap_ev": {"r2scan": 4.565, "hse06": 5.66, "dielectric_dependent_pbe0": 7.125, "dielectric_dependent_pbe0_with_vibrations": 7.035}, "cations": {"Al": {"anions_around": 4.435, "median_bond_angstrom": 1.801}, "Ta": {"anions_around": 5.8, "median_bond_angstrom": 1.968}}, "largest_force_left_ev_angstrom": 0.039, "structure_from_learned_potential": {"lattice_angstrom": [[11.412, 0.0, 0.0], [0.0, 11.412, 0.0], [0.0, 0.0, 11.412]], "sites_fractional": [["Al", 0.6713, 0.1694, 0.2163], ["O", 0.6484, 0.1251, 0.8652], ["O", 0.1171, 0.9741, 0.4014], ["Al", 0.3053, 0.2824, 0.6896], ["O", 0.9155, 0.7542, 0.9976], ["O", 0.256, 0.5189, 0.1909], ["O", 0.7448, 0.2051, 0.3526], ["Ta", 0.6828, 0.0523, 0.4411], ["O", 0.5651, 0.5484, 0.5497], ["O", 0.1778, 0.4372, 0.4444], ["O", 0.7936, 0.87, 0.1729], ["O", 0.3407, 0.8603, 0.9652], ["O", 0.5109, 0.1521, 0.6933], ["O", 0.3564, 0.857, 0.4126], ["Ta", 0.1787, 0.0468, 0.2135], ["Al", 0.409, 0.8451, 0.2658], ["O", 0.9395, 0.4015, 0.6757], ["O", 0.7114, 0.7179, 0.5101], ["Al", 0.4565, 0.0212, 0.6276], ["Al", 0.2379, 0.4365, 0.0596], ["O", 0.5182, 0.3179, 0.915], ["Al", 0.8199, 0.3315, 0.7429], ["Al", 0.7051, 0.9813, 0.8639], ["O", 0.3331, 0.2046, 0.8225], ["Ta", 0.5883, 0.6448, 0.4154], ["O", 0.3582, 0.4204, 0.7418], ["O", 0.4789, 0.4998, 0.0245], ["O", 0.481, 0.6889, 0.9548], ["O", 0.7717, 0.3656, 0.8876], ["Ta", 0.4204, 0.5199, 0.8487], ["Ta", 0.4054, 0.2452, 0.3867], ["O", 0.1563, 0.3063, 0.6548], ["O", 0.7176, 0.627, 0.9673], ["O", 0.7763, 0.9478, 0.7274], ["Al", 0.6137, 0.2238, 0.6032], ["Al", 0.5875, 0.6091, 0.0555], ["O", 0.8556, 0.1861, 0.7817], ["Ta", 0.7984, 0.8082, 0.6133], ["O", 0.4365, 0.1023, 0.9802], ["O", 0.9102, 0.0496, 0.3387], ["O", 0.1663, 0.658, 0.3944], ["Ta", 0.0659, 0.3892, 0.5544], ["Al", 0.6389, 0.8651, 0.2143], ["O", 0.6491, 0.4654, 0.127], ["O", 0.221, 0.1048, 0.071], ["Al", 0.0757, 0.7027, 0.5139], ["Al", 0.6466, 0.499, 0.6624], ["Ta", 0.31, 0.7143, 0.0305], ["Ta", 0.9122, 0.231, 0.3089], ["O", 0.4066, 0.6575, 0.7548], ["Al", 0.2967, 0.2029, 0.9798], ["O", 0.9395, 0.2511, 0.9932], ["O", 0.5595, 0.9817, 0.5203], ["Ta", 0.7962, 0.1861, 0.9655], ["Al", 0.0515, 0.3073, 0.0722], ["Al", 0.4972, 0.1759, 0.8524], ["O", 0.5022, 0.9149, 0.1522], ["Al", 0.8895, 0.9926, 0.1847], ["O", 0.3586, 0.3215, 0.083], ["O", 0.0399, 0.567, 0.5888], ["O", 0.7896, 0.9349, 0.4864], ["O", 0.2903, 0.147, 0.3211], ["O", 0.8165, 0.0211, 0.962], ["O", 0.0668, 0.4648, 0.082], ["O", 0.6454, 0.7213, 0.1426], ["O", 0.6656, 0.2343, 0.0701], ["O", 0.5833, 0.899, 0.9194], ["O", 0.6522, 0.7592, 0.7224], ["O", 0.9717, 0.0301, 0.5939], ["O", 0.372, 0.7191, 0.1758], ["O", 0.683, 0.3483, 0.6557], ["O", 0.379, 0.3963, 0.3454], ["Ta", 0.0037, 0.6177, 0.0173], ["O", 0.0516, 0.226, 0.2104], ["O", 0.3586, 0.2653, 0.5435], ["Ta", 0.2378, 0.9178, 0.4992], ["O", 0.8695, 0.5981, 0.143], ["O", 0.2798, 0.9237, 0.2133], ["O", 0.5572, 0.1965, 0.4619], ["O", 0.7822, 0.5366, 0.7285], ["O", 0.1779, 0.3105, 0.9839], ["O", 0.4231, 0.616, 0.3817], ["O", 0.1743, 0.7987, 0.5873], ["O", 0.9847, 0.5623, 0.8654], ["O", 0.9537, 0.8008, 0.4915], ["O", 0.5849, 0.5138, 0.8056], ["O", 0.692, 0.5576, 0.3305], ["O", 0.4488, 0.9059, 0.7274], ["Al", 0.9641, 0.959, 0.4592], ["Al", 0.4582, 0.955, 0.0116], ["O", 0.5289, 0.2453, 0.2336], ["O", 0.3109, 0.034, 0.5857], ["O", 0.8252, 0.1339, 0.1551], ["O", 0.2815, 0.5509, 0.9522], ["Al", 0.7749, 0.4952, 0.2143], ["O", 0.7432, 0.14, 0.5807], ["Al", 0.8549, 0.0769, 0.6735], ["Al", 0.9379, 0.5665, 0.715], ["Ta", 0.2771, 0.542, 0.3485], ["Al", 0.7289, 0.5115, 0.8738], ["O", 0.65, 0.0208, 0.2768], ["O", 0.8606, 0.3723, 0.245], ["O", 0.5602, 0.7978, 0.3349], ["O", 0.1442, 0.7044, 0.0423], ["Al", 0.7926, 0.7287, 0.0853], ["O", 0.9785, 0.287, 0.4527], ["O", 0.9024, 0.7201, 0.6958], ["Ta", 0.5271, 0.3423, 0.0799], ["Ta", 0.5155, 0.7809, 0.8016], ["O", 0.0389, 0.9751, 0.1636]]}, "structure_after_r2scan": {"lattice_angstrom": [[11.424, -0.025, 0.107], [-0.025, 11.439, 0.063], [0.107, 0.063, 11.302]], "sites_fractional": [["Al", 0.6715, 0.1691, 0.2159], ["O", 0.6499, 0.1235, 0.867], ["O", 0.1171, 0.9785, 0.3999], ["Al", 0.3051, 0.2862, 0.69], ["O", 0.9159, 0.752, 0.9956], ["O", 0.2582, 0.523, 0.1836], ["O", 0.7435, 0.204, 0.352], ["Ta", 0.6811, 0.0492, 0.4413], ["O", 0.563, 0.5481, 0.5533], ["O", 0.1808, 0.4405, 0.4414], ["O", 0.7929, 0.8679, 0.1723], ["O", 0.3413, 0.8569, 0.972], ["O", 0.5138, 0.1526, 0.6938], ["O", 0.355, 0.8638, 0.4185], ["Ta", 0.1768, 0.0452, 0.2146], ["Al", 0.4071, 0.8466, 0.271], ["O", 0.9394, 0.4033, 0.6749], ["O", 0.7167, 0.7124, 0.512], ["Al", 0.4533, 0.0248, 0.6301], ["Al", 0.2365, 0.4357, 0.0572], ["O", 0.523, 0.3136, 0.9158], ["Al", 0.8207, 0.3294, 0.741], ["Al", 0.706, 0.9807, 0.8664], ["O", 0.3354, 0.2065, 0.822], ["Ta", 0.5911, 0.643, 0.4174], ["O", 0.3589, 0.4233, 0.7415], ["O", 0.4783, 0.499, 0.0216], ["O", 0.4797, 0.6892, 0.9572], ["O", 0.7715, 0.3652, 0.8858], ["Ta", 0.4194, 0.5253, 0.8457], ["Ta", 0.4047, 0.2457, 0.384], ["O", 0.1567, 0.3099, 0.6552], ["O", 0.717, 0.6271, 0.9658], ["O", 0.7776, 0.9466, 0.7291], ["Al", 0.6157, 0.2252, 0.6002], ["Al", 0.586, 0.6081, 0.0557], ["O", 0.8564, 0.1847, 0.7788], ["Ta", 0.8, 0.8061, 0.6144], ["O", 0.4351, 0.0998, 0.9805], ["O", 0.9078, 0.05, 0.3375], ["O", 0.1709, 0.6615, 0.3899], ["Ta", 0.0671, 0.391, 0.5529], ["Al", 0.6381, 0.8633, 0.2156], ["O", 0.647, 0.4647, 0.1276], ["O", 0.2193, 0.1053, 0.0705], ["Al", 0.0771, 0.7046, 0.5098], ["Al", 0.6491, 0.4984, 0.6617], ["Ta", 0.3088, 0.711, 0.0392], ["Ta", 0.912, 0.2305, 0.3101], ["O", 0.4079, 0.6632, 0.7525], ["Al", 0.2962, 0.2036, 0.9788], ["O", 0.9404, 0.2524, 0.9884], ["O", 0.5568, 0.9802, 0.5231], ["Ta", 0.7979, 0.1848, 0.966], ["Al", 0.05, 0.307, 0.0699], ["Al", 0.4994, 0.1742, 0.8529], ["O", 0.5021, 0.9143, 0.1562], ["Al", 0.8884, 0.9918, 0.1821], ["O", 0.357, 0.3207, 0.0809], ["O", 0.0412, 0.5681, 0.5848], ["O", 0.7883, 0.9327, 0.4871], ["O", 0.2893, 0.1465, 0.3231], ["O", 0.8179, 0.0195, 0.9627], ["O", 0.0658, 0.4637, 0.0825], ["O", 0.6433, 0.7193, 0.1443], ["O", 0.6675, 0.2361, 0.0709], ["O", 0.5839, 0.8984, 0.9239], ["O", 0.6519, 0.7624, 0.7231], ["O", 0.9715, 0.0275, 0.5913], ["O", 0.369, 0.7188, 0.1868], ["O", 0.6864, 0.3484, 0.6523], ["O", 0.378, 0.3955, 0.3363], ["Ta", 0.0038, 0.6169, 0.0167], ["O", 0.0507, 0.2246, 0.2088], ["O", 0.3596, 0.2685, 0.5431], ["Ta", 0.2343, 0.9246, 0.5036], ["O", 0.8675, 0.5959, 0.1425], ["O", 0.2793, 0.9244, 0.2152], ["O", 0.556, 0.1946, 0.4614], ["O", 0.7826, 0.5396, 0.7265], ["O", 0.1779, 0.311, 0.9816], ["O", 0.4264, 0.6123, 0.3846], ["O", 0.17, 0.8013, 0.5877], ["O", 0.9862, 0.5619, 0.864], ["O", 0.955, 0.8005, 0.4853], ["O", 0.5853, 0.5124, 0.806], ["O", 0.6946, 0.5526, 0.3339], ["O", 0.4477, 0.9112, 0.7339], ["Al", 0.9631, 0.9578, 0.456], ["Al", 0.4566, 0.9537, 0.0154], ["O", 0.5273, 0.2411, 0.233], ["O", 0.3071, 0.0374, 0.5936], ["O", 0.8255, 0.133, 0.1526], ["O", 0.2808, 0.5523, 0.9507], ["Al", 0.7729, 0.4912, 0.2136], ["O", 0.7428, 0.1379, 0.5791], ["Al", 0.8546, 0.0752, 0.6715], ["Al", 0.9391, 0.5674, 0.7132], ["Ta", 0.2803, 0.5455, 0.3434], ["Al", 0.7287, 0.511, 0.8733], ["O", 0.6508, 0.0196, 0.2759], ["O", 0.8595, 0.3693, 0.2412], ["O", 0.5609, 0.7979, 0.3409], ["O", 0.143, 0.7044, 0.0461], ["Al", 0.7913, 0.7269, 0.0847], ["O", 0.9785, 0.289, 0.4521], ["O", 0.907, 0.7215, 0.6957], ["Ta", 0.5257, 0.3416, 0.0788], ["Ta", 0.515, 0.7851, 0.8046], ["O", 0.038, 0.9735, 0.1642]]}, "run_times": ["r²SCAN and HSE06 on the channel's crystal in our DFT code (8 atoms): 26 s on 16 vCPUs (Intel Xeon).", "melt, quench and vibrations of the glass with PET-MAD, 6 runs (110 atoms): 2,132 to 2,252 s each on 4 vCPUs (AMD EPYC).", "r²SCAN relaxation of the glass in our DFT code, 6 runs (110 atoms): 205 to 323 s each on 16 vCPUs (AMD EPYC, Intel Xeon).", "levels of the glass in our DFT code, once with HSE06 and twice with dielectric-dependent PBE0, 6 runs (110 atoms): 183 to 778 s each on 16 vCPUs (AMD EPYC, Intel Xeon).", "melt and quench of the insulator on the channel with PET-MAD, 10 runs (220 atoms): 683 to 1,716 s each on 16 vCPUs (AMD EPYC, Intel Xeon).", "r²SCAN relaxation of the stack in our DFT code, 10 runs (220 atoms): 88 to 521 s each on 16 vCPUs (AMD EPYC, Intel Xeon)."]}